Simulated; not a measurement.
{"material": "amorphous Mg₀.₆Hf₀.₄O₁.₄ on InGaAs₂", "family": "amorphous insulators on silicon, germanium and other cubic channels", "design": {"channel": "InGaAs2", "host": "Mg", "guest": "Hf", "share": 0.4, "nitrogen": 0}, "what": "one periodic stack of amorphous Mg₀.₆Hf₀.₄O₁.₄ and InGaAs₂(001), with two interfaces", "formula": "Ga24Hf26In24Mg39As40O103", "method": "A stack is periodic, with two abrupt interfaces on InGaAs₂(001), and has no native oxide, interlayer, hydrogen or fixed charge. Both of the channel's faces end in Ga and In. The insulator has just enough extra anions to take the electrons of the faces' cut bonds. The channel is an unstrained, ordered cell of eight atoms, and not a random alloy. The insulator was melted and quenched between the faces by the learned potential PET-MAD, with every mass set to 25 u, under restraints that keep the channel whole, its back bonds free of anions, the anions apart and the film unpolarised. Then r²SCAN relaxed it for up to about eight steps at one k-point, with the channel's inner planes held, and lined up the two sides by the potentials at their atoms. The insulator's edges are medians over 6 cells of the glass alone, which PET-MAD quenched and r²SCAN relaxed. They are from PBE0 with 1/ε∞ of exact exchange, in one snapshot of PET-MAD's zero-point and 300 K vibrations. The channel's edges are HSE06's at r²SCAN's lattice, with the valence edge raised as spin–orbit coupling raises r²SCAN's. The code is our DFT code, but for the channel's lattice and spin–orbit shift and the glass's ε∞, which are VASP's.", "check_against_measurements": {"summary": "This method failed its check, against internal photoemission from one group on 12 channels and photoemission from seven groups on silicon. Between channels, a change in the insulator's conduction edge over the channel's valence edge was 0.68 eV off (root mean square), where 0.5 was allowed and predicting no change gives 0.70. A change of insulator was 0.69 eV off for electrons, against 0.64, and 0.87 for holes, against 0.92. Without silica, both were about twice as far off as predicting no change. Against internal photoemission, the conduction edges of insulators other than silica lay 0.5 eV too low on silicon, on average, and 0.5 eV too high on germanium. Barriers for holes were 0.7 eV too high on average, and Al₂O₃'s and HfO₂'s on silicon 0.9 to 2.3 eV too high. Nine of the alloy channels weren't compared, SiGe among them. The channel's gap, which the barrier for electrons subtracts, is unchecked, as are the density, the permittivity and the bonds.", "properties": {}}, "caveats": ["The potential feels no long-range field, and it sets where the ions near the interface end up, and so the interface's dipole. Melting eight pairs again in r²SCAN moved their mean barriers by up to 0.7 eV, and the standard errors leave that out.", "A stack has a gap if r²SCAN gives it over 0.3 eV at its one k-point. The others are averaged in, and the mean is unsound if they are the majority.", "By our own rule, a cell is partly crystallised if its cations' strongest Bragg peak is over half a perfect crystal's. Glassy ones have 0.15 to 0.4 of it, and some lie between.", "The hybrid's gaps of these glasses can miss those of real films by about 2 eV either way. Silica's is 9.9 eV against a measured 8.9 (Afanas'ev and Stesmans, 2000)."], "this_stack": {"electron_barrier_ev": 3.242, "hole_barrier_ev": 2.449, "r2scan_gap_at_one_k_point_ev": 1.539}, "mean_of_all_stacks": {"electron_barrier_ev": 2.849, "hole_barrier_ev": 2.843, "percent_with_a_gap": 100.0}, "partly_crystallised": false, "strongest_bragg_peak_of_the_cations": 0.157, "mean_atom_of_the_channel_faces": {"bonds_to_insulator_anions": 2.0, "bonds_to_insulator_cations": 0.188, "bonds_along_the_face": 0.0, "share_with_under_four_bonds": 0.062}, "largest_force_left_ev_angstrom": 0.093, "quench_ps": 13.8, "structure_from_learned_potential": {"lattice_angstrom": [[11.782, 0.0, 0.0], [0.0, 11.782, 0.0], [0.0, 0.0, 32.544]], "sites_fractional": [["Ga", 0.0574, 0.0325, 0.4551], ["In", 0.2573, 0.294, 0.4593], ["Ga", 0.0034, 0.5233, 0.4476], ["In", 0.2353, 0.7295, 0.4496], ["Ga", 0.5146, 0.027, 0.455], ["In", 0.7435, 0.2279, 0.4421], ["Ga", 0.5398, 0.5211, 0.457], ["In", 0.7368, 0.7505, 0.4553], ["As", 0.1164, 0.3856, 0.4063], ["As", 0.3897, 0.1505, 0.4103], ["As", 0.1282, 0.8811, 0.4072], ["As", 0.3961, 0.6204, 0.4094], ["As", 0.62, 0.3809, 0.4077], ["As", 0.9077, 0.1195, 0.4073], ["As", 0.6129, 0.8831, 0.4103], ["As", 0.8799, 0.6417, 0.4062], ["Ga", 0.0047, 0.2544, 0.3613], ["In", 0.2651, 0.0137, 0.3634], ["Ga", 0.0041, 0.7575, 0.3616], ["In", 0.257, 0.5036, 0.3616], ["Ga", 0.5016, 0.2552, 0.3613], ["In", 0.7552, 0.9997, 0.3633], ["Ga", 0.5007, 0.7533, 0.3631], ["In", 0.7551, 0.505, 0.3615], ["As", 0.1151, 0.125, 0.3168], ["As", 0.385, 0.375, 0.3168], ["As", 0.1151, 0.625, 0.3168], ["As", 0.385, 0.875, 0.3168], ["As", 0.6151, 0.125, 0.3168], ["As", 0.885, 0.375, 0.3168], ["As", 0.6151, 0.625, 0.3168], ["As", 0.885, 0.875, 0.3168], ["Ga", 0.0, 0.0, 0.2715], ["In", 0.25, 0.25, 0.2715], ["Ga", 0.0, 0.5, 0.2715], ["In", 0.25, 0.75, 0.2715], ["Ga", 0.5, 0.0, 0.2715], ["In", 0.75, 0.25, 0.2715], ["Ga", 0.5, 0.5, 0.2715], ["In", 0.75, 0.75, 0.2715], ["As", 0.1151, 0.375, 0.2263], ["As", 0.385, 0.125, 0.2263], ["As", 0.1151, 0.875, 0.2263], ["As", 0.385, 0.625, 0.2263], ["As", 0.6151, 0.375, 0.2263], ["As", 0.885, 0.125, 0.2263], ["As", 0.6151, 0.875, 0.2263], ["As", 0.885, 0.625, 0.2263], ["Ga", 0.0, 0.25, 0.181], ["In", 0.25, 0.0, 0.181], ["Ga", 0.0, 0.75, 0.181], ["In", 0.25, 0.5, 0.181], ["Ga", 0.5, 0.25, 0.181], ["In", 0.75, 0.0, 0.181], ["Ga", 0.5, 0.75, 0.181], ["In", 0.75, 0.5, 0.181], ["As", 0.1151, 0.125, 0.1358], ["As", 0.385, 0.375, 0.1358], ["As", 0.1151, 0.625, 0.1358], ["As", 0.385, 0.875, 0.1358], ["As", 0.6151, 0.125, 0.1358], ["As", 0.885, 0.375, 0.1358], ["As", 0.6151, 0.625, 0.1358], ["As", 0.885, 0.875, 0.1358], ["Ga", 0.9951, 0.0054, 0.0897], ["In", 0.242, 0.2576, 0.0918], ["Ga", 0.9918, 0.5142, 0.0901], ["In", 0.2442, 0.7583, 0.0883], ["Ga", 0.4913, 0.0089, 0.0913], ["In", 0.742, 0.2564, 0.0896], ["Ga", 0.5015, 0.5032, 0.0907], ["In", 0.7484, 0.7499, 0.0904], ["As", 0.1074, 0.3885, 0.0474], ["As", 0.3758, 0.136, 0.0455], ["As", 0.1168, 0.8966, 0.0404], ["As", 0.3846, 0.6245, 0.0449], ["As", 0.6179, 0.3891, 0.0407], ["As", 0.8749, 0.1305, 0.0448], ["As", 0.6129, 0.8859, 0.0481], ["As", 0.8779, 0.6341, 0.04], ["Ga", 0.9838, 0.2707, 0.0035], ["In", 0.207, 0.0708, 0.997], ["Ga", 0.9806, 0.7912, 0.9981], ["In", 0.2725, 0.4697, 0.003], ["Ga", 0.4819, 0.2732, 0.0022], ["In", 0.7584, 0.9854, 0.9994], ["Ga", 0.5174, 0.7436, 0.0068], ["In", 0.774, 0.4795, 0.9899], ["Mg", 0.1229, 0.1826, 0.6157], ["O", 0.7595, 0.1828, 0.7229], ["O", 0.7006, 0.817, 0.8027], ["Hf", 0.658, 0.4722, 0.8833], ["O", 0.7459, 0.2207, 0.6418], ["O", 0.3229, 0.0049, 0.7478], ["Hf", 0.7145, 0.1588, 0.5359], ["Mg", 0.9221, 0.3243, 0.5332], ["O", 0.2981, 0.0156, 0.857], ["O", 0.0858, 0.6424, 0.4794], ["Mg", 0.1169, 0.1802, 0.915], ["O", 0.807, 0.7972, 0.9002], ["O", 0.6077, 0.5211, 0.5971], ["O", 0.7373, 0.7019, 0.581], ["O", 0.6934, 0.9922, 0.9387], ["O", 0.485, 0.1286, 0.6419], ["O", 0.2174, 0.5273, 0.864], ["Hf", 0.8947, 0.9734, 0.9073], ["O", 0.492, 0.4272, 0.8879], ["Mg", 0.7384, 0.8581, 0.5532], ["O", 0.4082, 0.9662, 0.4907], ["O", 0.772, 0.4734, 0.6625], ["O", 0.9113, 0.934, 0.8482], ["O", 0.8401, 0.384, 0.5819], ["Mg", 0.6424, 0.455, 0.7055], ["Hf", 0.0957, 0.5149, 0.5337], ["Hf", 0.299, 0.081, 0.5196], ["Hf", 0.8479, 0.4911, 0.8022], ["Hf", 0.0312, 0.9493, 0.5587], ["Mg", 0.0233, 0.6501, 0.772], ["Mg", 0.4924, 0.6571, 0.7098], ["Hf", 0.543, 0.9963, 0.6109], ["Mg", 0.4621, 0.9934, 0.8572], ["Mg", 0.9808, 0.2205, 0.7758], ["O", 0.3713, 0.7131, 0.8114], ["O", 0.167, 0.915, 0.7945], ["Mg", 0.3463, 0.5624, 0.5241], ["Mg", 0.4123, 0.2795, 0.6317], ["O", 0.0264, 0.2965, 0.6439], ["O", 0.3867, 0.3821, 0.5858], ["Mg", 0.9119, 0.797, 0.6948], ["Mg", 0.7229, 0.6391, 0.6392], ["O", 0.0538, 0.0231, 0.9074], ["O", 0.4915, 0.4826, 0.5089], ["O", 0.301, 0.8142, 0.5928], ["Hf", 0.6093, 0.6363, 0.5469], ["O", 0.4312, 0.1886, 0.7189], ["O", 0.9236, 0.0635, 0.7643], ["Mg", 0.8251, 0.7974, 0.8403], ["O", 0.0969, 0.0083, 0.6122], ["O", 0.8864, 0.3509, 0.9697], ["O", 0.0225, 0.4914, 0.8014], ["O", 0.499, 0.5044, 0.7283], ["Mg", 0.8742, 0.6545, 0.9191], ["Mg", 0.8832, 0.2431, 0.6832], ["O", 0.5665, 0.6903, 0.7652], ["Hf", 0.4451, 0.3094, 0.8419], ["O", 0.2001, 0.9546, 0.5391], ["Hf", 0.7384, 0.7111, 0.7535], ["O", 0.3736, 0.6084, 0.6596], ["Hf", 0.2307, 0.6044, 0.6955], ["O", 0.3982, 0.1712, 0.8029], ["O", 0.8526, 0.3154, 0.795], ["O", 0.7004, 0.3163, 0.9088], ["O", 0.2402, 0.1603, 0.5726], ["O", 0.1734, 0.1256, 0.4764], ["O", 0.2618, 0.4311, 0.7157], ["O", 0.6332, 0.1118, 0.4802], ["O", 0.571, 0.7378, 0.9579], ["O", 0.6431, 0.6196, 0.4829], ["Mg", 0.6391, 0.8727, 0.685], ["O", 0.4479, 0.6535, 0.5643], ["O", 0.5612, 0.3401, 0.657], ["Mg", 0.0113, 0.9943, 0.8082], ["Hf", 0.4911, 0.0594, 0.7641], ["Mg", 0.988, 0.421, 0.6071], ["Hf", 0.0648, 0.4569, 0.8599], ["Mg", 0.2518, 0.3246, 0.5547], ["O", 0.6732, 0.0146, 0.5677], ["O", 0.8782, 0.9106, 0.5894], ["O", 0.1753, 0.726, 0.6549], ["O", 0.8255, 0.4618, 0.8603], ["Mg", 0.2929, 0.5656, 0.8089], ["O", 0.081, 0.3561, 0.5604], ["O", 0.2473, 0.543, 0.9463], ["O", 0.3672, 0.2415, 0.51], ["O", 0.5191, 0.1455, 0.878], ["O", 0.1516, 0.1521, 0.7187], ["Hf", 0.2453, 0.0714, 0.8043], ["O", 0.3172, 0.2891, 0.8825], ["O", 0.8975, 0.9035, 0.971], ["Mg", 0.9094, 0.7127, 0.5901], ["O", 0.5894, 0.0205, 0.7173], ["Mg", 0.2644, 0.9863, 0.5978], ["O", 0.415, 0.9978, 0.5685], ["Hf", 0.6994, 0.3764, 0.6135], ["O", 0.0845, 0.5083, 0.678], ["O", 0.2556, 0.24, 0.6553], ["O", 0.3948, 0.4286, 0.8008], ["O", 0.511, 0.8597, 0.6427], ["O", 0.8819, 0.6962, 0.6481], ["O", 0.6899, 0.9988, 0.6478], ["O", 0.6204, 0.2736, 0.5638], ["Mg", 0.3554, 0.7955, 0.6516], ["Mg", 0.4262, 0.5358, 0.6084], ["O", 0.6146, 0.3583, 0.8225], ["O", 0.87, 0.6678, 0.8051], ["O", 0.0071, 0.591, 0.8878], ["O", 0.967, 0.4516, 0.4951], ["O", 0.6505, 0.695, 0.6906], ["O", 0.2297, 0.57, 0.5664], ["O", 0.7232, 0.5183, 0.7607], ["Mg", 0.7654, 0.0197, 0.7479], ["O", 0.8307, 0.1339, 0.9054], ["Mg", 0.3897, 0.1897, 0.9245], ["Mg", 0.5592, 0.5189, 0.7863], ["Mg", 0.014, 0.044, 0.7146], ["O", 0.0458, 0.7829, 0.5588], ["O", 0.1916, 0.6601, 0.7599], ["Mg", 0.1323, 0.8877, 0.659], ["O", 0.5965, 0.3093, 0.7359], ["O", 0.2828, 0.9659, 0.6589], ["O", 0.3246, 0.7239, 0.5025], ["Mg", 0.9873, 0.7756, 0.4991], ["Hf", 0.6118, 0.1887, 0.6862], ["O", 0.3704, 0.3465, 0.9701], ["O", 0.2374, 0.4336, 0.5027], ["Mg", 0.8713, 0.3022, 0.9096], ["O", 0.7419, 0.5494, 0.9317], ["O", 0.9948, 0.952, 0.4975], ["O", 0.6441, 0.1026, 0.7922], ["O", 0.9275, 0.0878, 0.6659], ["Hf", 0.1276, 0.3371, 0.6931], ["O", 0.8697, 0.1391, 0.5658], ["O", 0.3517, 0.7605, 0.7157], ["Mg", 0.9218, 0.5622, 0.681], ["O", 0.9066, 0.6559, 0.7294], ["O", 0.8073, 0.2572, 0.4991], ["O", 0.2131, 0.7974, 0.9086], ["Mg", 0.3385, 0.4367, 0.9123], ["O", 0.2666, 0.0845, 0.9374], ["Hf", 0.6524, 0.1545, 0.916], ["O", 0.1, 0.1464, 0.8117], ["Hf", 0.2976, 0.1045, 0.6937], ["Hf", 0.1483, 0.6556, 0.9183], ["O", 0.0025, 0.5723, 0.581], ["O", 0.4581, 0.9155, 0.7975], ["O", 0.5756, 0.8088, 0.5384], ["Hf", 0.5461, 0.7609, 0.8232], ["O", 0.9891, 0.3123, 0.7255], ["O", 0.606, 0.6025, 0.843], ["Mg", 0.6482, 0.8328, 0.9194], ["Mg", 0.4832, 0.3388, 0.5385], ["Hf", 0.6995, 0.2573, 0.78], ["O", 0.092, 0.1939, 0.9749], ["O", 0.5376, 0.1846, 0.96], ["Mg", 0.2078, 0.9573, 0.9022], ["Hf", 0.299, 0.8175, 0.7704], ["O", 0.0338, 0.3159, 0.8906], ["O", 0.8251, 0.7883, 0.5069], ["O", 0.7754, 0.8619, 0.7236], ["Mg", 0.1723, 0.7017, 0.5939], ["O", 0.5498, 0.8621, 0.8728], ["Mg", 0.4124, 0.3696, 0.7377], ["Hf", 0.4027, 0.8245, 0.5425], ["O", 0.0402, 0.8887, 0.705], ["O", 0.0168, 0.695, 0.9556], ["Hf", 0.8278, 0.0573, 0.6198]]}, "structure_after_r2scan": {"lattice_angstrom": [[11.782, 0.0, 0.0], [0.0, 11.782, 0.0], [0.0, 0.0, 32.544]], "sites_fractional": [["Ga", 0.0504, 0.0203, 0.4557], ["In", 0.2538, 0.2746, 0.4593], ["Ga", 0.0005, 0.5159, 0.4472], ["In", 0.2307, 0.7198, 0.4493], ["Ga", 0.5091, 0.0139, 0.4562], ["In", 0.7406, 0.216, 0.4445], ["Ga", 0.5362, 0.5066, 0.4563], ["In", 0.7278, 0.739, 0.4566], ["As", 0.1137, 0.3764, 0.4071], ["As", 0.3906, 0.1434, 0.4105], ["As", 0.126, 0.8741, 0.4069], ["As", 0.3945, 0.6146, 0.409], ["As", 0.6208, 0.3699, 0.4077], ["As", 0.9051, 0.1154, 0.4072], ["As", 0.609, 0.8748, 0.4103], ["As", 0.8778, 0.6382, 0.4066], ["Ga", 0.0015, 0.2518, 0.3614], ["In", 0.262, 0.0095, 0.3641], ["Ga", 0.0017, 0.7542, 0.3616], ["In", 0.2524, 0.4983, 0.3624], ["Ga", 0.4997, 0.2516, 0.3613], ["In", 0.752, 0.9958, 0.3642], ["Ga", 0.4979, 0.7492, 0.363], ["In", 0.7526, 0.5013, 0.3622], ["As", 0.1151, 0.125, 0.3168], ["As", 0.385, 0.375, 0.3168], ["As", 0.1151, 0.625, 0.3168], ["As", 0.385, 0.875, 0.3168], ["As", 0.6151, 0.125, 0.3168], ["As", 0.885, 0.375, 0.3168], ["As", 0.6151, 0.625, 0.3168], ["As", 0.885, 0.875, 0.3168], ["Ga", 0.0, 0.0, 0.2715], ["In", 0.25, 0.25, 0.2715], ["Ga", 0.0, 0.5, 0.2715], ["In", 0.25, 0.75, 0.2715], ["Ga", 0.5, 0.0, 0.2715], ["In", 0.75, 0.25, 0.2715], ["Ga", 0.5, 0.5, 0.2715], ["In", 0.75, 0.75, 0.2715], ["As", 0.1151, 0.375, 0.2263], ["As", 0.385, 0.125, 0.2263], ["As", 0.1151, 0.875, 0.2263], ["As", 0.385, 0.625, 0.2263], ["As", 0.6151, 0.375, 0.2263], ["As", 0.885, 0.125, 0.2263], ["As", 0.6151, 0.875, 0.2263], ["As", 0.885, 0.625, 0.2263], ["Ga", 0.0, 0.25, 0.181], ["In", 0.25, 0.0, 0.181], ["Ga", 0.0, 0.75, 0.181], ["In", 0.25, 0.5, 0.181], ["Ga", 0.5, 0.25, 0.181], ["In", 0.75, 0.0, 0.181], ["Ga", 0.5, 0.75, 0.181], ["In", 0.75, 0.5, 0.181], ["As", 0.1151, 0.125, 0.1358], ["As", 0.385, 0.375, 0.1358], ["As", 0.1151, 0.625, 0.1358], ["As", 0.385, 0.875, 0.1358], ["As", 0.6151, 0.125, 0.1358], ["As", 0.885, 0.375, 0.1358], ["As", 0.6151, 0.625, 0.1358], ["As", 0.885, 0.875, 0.1358], ["Ga", 0.9961, 0.0014, 0.0895], ["In", 0.2434, 0.2555, 0.0913], ["Ga", 0.9919, 0.5107, 0.0896], ["In", 0.2449, 0.7567, 0.089], ["Ga", 0.4916, 0.0069, 0.0922], ["In", 0.7458, 0.2518, 0.0892], ["Ga", 0.503, 0.4991, 0.0904], ["In", 0.7509, 0.7462, 0.0901], ["As", 0.1041, 0.3819, 0.047], ["As", 0.3716, 0.1243, 0.0464], ["As", 0.1113, 0.8838, 0.041], ["As", 0.382, 0.6209, 0.0463], ["As", 0.6137, 0.3762, 0.0407], ["As", 0.8749, 0.1209, 0.044], ["As", 0.6111, 0.8821, 0.0496], ["As", 0.8729, 0.6216, 0.0392], ["Ga", 0.9855, 0.259, 0.0023], ["In", 0.202, 0.0544, 0.9986], ["Ga", 0.9781, 0.7723, 0.9976], ["In", 0.2673, 0.4699, 0.0043], ["Ga", 0.476, 0.2571, 0.0023], ["In", 0.7585, 0.9706, 0.9996], ["Ga", 0.5204, 0.7344, 0.01], ["In", 0.767, 0.4601, 0.9887], ["Mg", 0.116, 0.1534, 0.6161], ["O", 0.7465, 0.1505, 0.7227], ["O", 0.6858, 0.7873, 0.8038], ["Hf", 0.6521, 0.4437, 0.8828], ["O", 0.7367, 0.1884, 0.6408], ["O", 0.3101, 0.9771, 0.7481], ["Hf", 0.7151, 0.1314, 0.5365], ["Mg", 0.9158, 0.3205, 0.5328], ["O", 0.2919, 0.9951, 0.8597], ["O", 0.0845, 0.6303, 0.4787], ["Mg", 0.1133, 0.1587, 0.9141], ["O", 0.7982, 0.7777, 0.9016], ["O", 0.6111, 0.4901, 0.5938], ["O", 0.7287, 0.6768, 0.5808], ["O", 0.6806, 0.9707, 0.9414], ["O", 0.4726, 0.1006, 0.6423], ["O", 0.1888, 0.5092, 0.8617], ["Hf", 0.8888, 0.9487, 0.9067], ["O", 0.4864, 0.3992, 0.889], ["Mg", 0.7275, 0.833, 0.5547], ["O", 0.4015, 0.9496, 0.4899], ["O", 0.759, 0.4426, 0.6639], ["O", 0.905, 0.9044, 0.8482], ["O", 0.8408, 0.3607, 0.5845], ["Mg", 0.6255, 0.4251, 0.7048], ["Hf", 0.0952, 0.4969, 0.5328], ["Hf", 0.2897, 0.0584, 0.5206], ["Hf", 0.8334, 0.462, 0.7999], ["Hf", 0.0083, 0.9372, 0.5587], ["Mg", 0.0084, 0.6232, 0.7727], ["Mg", 0.4764, 0.627, 0.7096], ["Hf", 0.5307, 0.9694, 0.6111], ["Mg", 0.4549, 0.96, 0.8568], ["Mg", 0.9697, 0.1919, 0.7761], ["O", 0.3587, 0.681, 0.8108], ["O", 0.1588, 0.8866, 0.7968], ["Mg", 0.3424, 0.5413, 0.521], ["Mg", 0.4039, 0.2552, 0.6316], ["O", 0.0189, 0.2662, 0.643], ["O", 0.378, 0.3573, 0.5856], ["Mg", 0.8984, 0.765, 0.695], ["Mg", 0.711, 0.609, 0.6386], ["O", 0.0467, 0.0012, 0.9076], ["O", 0.4875, 0.4604, 0.5074], ["O", 0.2871, 0.7848, 0.5918], ["Hf", 0.603, 0.609, 0.5471], ["O", 0.4196, 0.1597, 0.7196], ["O", 0.9121, 0.0343, 0.7652], ["Mg", 0.8128, 0.77, 0.841], ["O", 0.0839, 0.9827, 0.6122], ["O", 0.8824, 0.3335, 0.9694], ["O", 0.0066, 0.4641, 0.8], ["O", 0.4821, 0.4741, 0.7286], ["Mg", 0.8657, 0.6373, 0.9219], ["Mg", 0.8722, 0.2128, 0.6829], ["O", 0.5516, 0.6618, 0.7653], ["Hf", 0.4341, 0.2845, 0.8426], ["O", 0.1809, 0.9406, 0.5382], ["Hf", 0.7231, 0.6821, 0.7539], ["O", 0.3525, 0.5787, 0.6598], ["Hf", 0.2116, 0.5769, 0.6953], ["O", 0.3877, 0.1456, 0.8037], ["O", 0.8391, 0.2864, 0.7933], ["O", 0.6933, 0.2907, 0.9109], ["O", 0.2333, 0.1383, 0.5735], ["O", 0.1679, 0.1119, 0.4761], ["O", 0.2429, 0.405, 0.7177], ["O", 0.6321, 0.0952, 0.4808], ["O", 0.5854, 0.713, 0.9636], ["O", 0.6402, 0.6015, 0.4826], ["Mg", 0.6233, 0.8416, 0.6849], ["O", 0.4413, 0.6277, 0.5642], ["O", 0.5542, 0.3106, 0.6569], ["Mg", 0.0035, 0.9653, 0.808], ["Hf", 0.4786, 0.0304, 0.7643], ["Mg", 0.9921, 0.403, 0.6091], ["Hf", 0.0379, 0.4339, 0.8598], ["Mg", 0.2452, 0.2997, 0.554], ["O", 0.6623, 0.9916, 0.5685], ["O", 0.8646, 0.8779, 0.5927], ["O", 0.1587, 0.7001, 0.6549], ["O", 0.8205, 0.4282, 0.8587], ["Mg", 0.2734, 0.5366, 0.8084], ["O", 0.076, 0.3405, 0.5588], ["O", 0.2433, 0.5219, 0.9446], ["O", 0.3594, 0.2204, 0.5109], ["O", 0.5133, 0.1101, 0.8785], ["O", 0.1393, 0.1219, 0.7164], ["Hf", 0.2375, 0.0426, 0.8058], ["O", 0.3122, 0.2592, 0.8865], ["O", 0.8939, 0.8856, 0.9712], ["Mg", 0.9001, 0.6926, 0.591], ["O", 0.5742, 0.9894, 0.7174], ["Mg", 0.2486, 0.954, 0.5968], ["O", 0.4017, 0.9687, 0.5687], ["Hf", 0.6944, 0.3488, 0.6134], ["O", 0.0703, 0.4768, 0.6741], ["O", 0.249, 0.2141, 0.6563], ["O", 0.3801, 0.4009, 0.8024], ["O", 0.4955, 0.831, 0.6412], ["O", 0.8696, 0.6636, 0.6485], ["O", 0.6761, 0.9673, 0.6485], ["O", 0.6193, 0.2474, 0.5629], ["Mg", 0.3389, 0.769, 0.6519], ["Mg", 0.375, 0.5182, 0.6045], ["O", 0.6026, 0.3256, 0.8233], ["O", 0.8538, 0.6391, 0.8055], ["O", 0.9879, 0.5678, 0.8895], ["O", 0.9604, 0.4448, 0.4947], ["O", 0.6352, 0.665, 0.6903], ["O", 0.2314, 0.5469, 0.5676], ["O", 0.7062, 0.4902, 0.76], ["Mg", 0.7544, 0.9887, 0.748], ["O", 0.8208, 0.1068, 0.9047], ["Mg", 0.3845, 0.1401, 0.9205], ["Mg", 0.5436, 0.4904, 0.7858], ["Mg", 0.003, 0.0134, 0.7158], ["O", 0.0317, 0.7689, 0.5583], ["O", 0.1754, 0.6341, 0.7594], ["Mg", 0.1147, 0.8616, 0.6591], ["O", 0.5852, 0.2796, 0.7362], ["O", 0.2682, 0.937, 0.6586], ["O", 0.3202, 0.7027, 0.5017], ["Mg", 0.9805, 0.7609, 0.4991], ["Hf", 0.5999, 0.1597, 0.6864], ["O", 0.3688, 0.3456, 0.9766], ["O", 0.2332, 0.416, 0.5016], ["Mg", 0.8627, 0.2747, 0.9099], ["O", 0.7359, 0.5256, 0.9302], ["O", 0.9832, 0.9371, 0.4959], ["O", 0.6314, 0.0712, 0.7923], ["O", 0.9144, 0.0551, 0.6678], ["Hf", 0.1166, 0.305, 0.6929], ["O", 0.8721, 0.0907, 0.565], ["O", 0.3388, 0.7331, 0.7157], ["Mg", 0.9059, 0.5295, 0.6816], ["O", 0.892, 0.6232, 0.73], ["O", 0.8096, 0.2349, 0.5013], ["O", 0.2029, 0.7687, 0.9032], ["Mg", 0.3417, 0.4015, 0.9189], ["O", 0.2609, 0.0488, 0.9398], ["Hf", 0.6429, 0.1294, 0.9169], ["O", 0.0927, 0.1182, 0.8114], ["Hf", 0.2876, 0.0749, 0.6933], ["Hf", 0.1403, 0.6271, 0.9144], ["O", 0.0073, 0.5571, 0.5812], ["O", 0.4435, 0.8865, 0.7986], ["O", 0.568, 0.7839, 0.5383], ["Hf", 0.5322, 0.7287, 0.8238], ["O", 0.9773, 0.2815, 0.725], ["O", 0.5965, 0.5713, 0.8426], ["Mg", 0.6404, 0.8106, 0.921], ["Mg", 0.4794, 0.317, 0.539], ["Hf", 0.6871, 0.2253, 0.7796], ["O", 0.0938, 0.1801, 0.9746], ["O", 0.5239, 0.1661, 0.9593], ["Mg", 0.1976, 0.9288, 0.9027], ["Hf", 0.2865, 0.788, 0.7705], ["O", 0.0234, 0.2901, 0.8905], ["O", 0.8179, 0.7736, 0.5076], ["O", 0.7619, 0.831, 0.7238], ["Mg", 0.1524, 0.6771, 0.5934], ["O", 0.537, 0.8272, 0.8747], ["Mg", 0.3942, 0.3406, 0.7383], ["Hf", 0.3967, 0.7967, 0.5438], ["O", 0.0268, 0.8571, 0.7066], ["O", 0.0152, 0.6767, 0.9554], ["Hf", 0.8155, 0.0258, 0.6219]]}, "definitions": "The barrier for holes is the channel's valence edge less the insulator's, and that for electrons is the insulator's conduction edge less the channel's. By our own rule, the glass's valence edge passes over one filled level for every 20 anions, which in oxides usually puts it 0.2 to 0.7 eV under the highest, and with nitrogen can put it further. Its conduction edge passes over up to as many empty levels that are spread over fewer than ten atoms.", "run_times": ["r²SCAN and HSE06 on the channel's crystal in our DFT code (8 atoms): 279 s on 16 vCPUs (AMD EPYC).", "melt, quench and vibrations of the glass with PET-MAD, 6 runs (113 atoms): 3,678 to 3,972 s each on 4 vCPUs (AMD EPYC).", "r²SCAN relaxation of the glass in our DFT code, 6 runs (113 atoms): 161 to 482 s each on 16 vCPUs (AMD EPYC, Intel Xeon).", "levels of the glass in our DFT code, once with HSE06 and twice with dielectric-dependent PBE0, 6 runs (113 atoms): 420 to 601 s each on 16 vCPUs (AMD EPYC).", "melt and quench of the insulator on the channel with PET-MAD, 10 runs (256 atoms): 572 to 1,459 s each on 16 vCPUs (AMD EPYC, Intel Xeon).", "r²SCAN relaxation of the stack in our DFT code, 10 runs (256 atoms): 349 to 1,620 s each on 16 vCPUs (AMD EPYC)."]}